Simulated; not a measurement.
{"formula": "Cd4ZnSe5", "space_group": "R3m", "property": "surface energy and band edges", "of": {"face": "(0 1 -1 2)", "terminations": ["Zn, with Se at 0.34 Å beneath it as cut", "Se, with Cd at 0.37 Å, Se at 0.71 Å, Cd at 1.08 Å, Se at 1.43 Å, Cd at 1.79 Å, Se at 2.14 Å and Cd at 2.51 Å beneath it as cut"]}, "method": {"name": "r²SCAN+rVV10 on a slab", "program": "dft"}, "notes": ["The cut breaks 6.7 Cd–Se (2.62 to 2.63 Å) and 1.3 Zn–Se (2.54 Å) bonds per nm², for the two new faces together.", "The slab's two sides differ, so its energy and stress are their means, and any pair of numbers is in the order of the terminations.", "The slab is bare and stoichiometric. A learned potential (PET-OMat) chose its cut."], "caution": "Some of these results are doubtful; see the notes after them.", "values": {"mean_surface_energy_J_per_m2": null, "ionisation_energy_eV": null, "electron_affinity_eV": null}, "structure": {"cell": {"a": 4.24, "c": 52.336}, "sites": [["Cd", "3a", 0, 0, 0], ["Cd", "3a", 0, 0, 0.1965], ["Cd", "3a", 0, 0, 0.4018], ["Cd", "3a", 0, 0, 0.5983], ["Zn", "3a", 0, 0, 0.7986], ["Se", "3a", 0, 0, 0.0503], ["Se", "3a", 0, 0, 0.2468], ["Se", "3a", 0, 0, 0.4523], ["Se", "3a", 0, 0, 0.6485], ["Se", "3a", 0, 0, 0.8452]], "relaxed_in": "r²SCAN+rVV10", "starting_structure": "a calculated one from the Alexandria database", "slab": {"atoms": 50, "thickness_A": 18.2, "surface_cell": {"a": 4.24, "b": 17.62, "gamma": 90.0}}}, "ground_state": {"method": "r²SCAN+rVV10", "program": "dft", "energy_above_hull_meV_per_atom": 18, "magnetic_order": "none"}, "notes_on_the_results": {"notes": ["As cut, the slab seems to have an electric field inside, from a polar cut or from charge that passes between its sides, and it wasn't relaxed. Another termination of this face needn't have one. Such a field tilts a slab's levels, and makes its energy depend on its thickness. So its figures are unreliable, and none is given as a value.", "The remaining notes are on the crystal's structure and ground state.", "At its size, the gap in r²SCAN+rVV10 is typically 20 to 40% too narrow, by our tests, and can be under half the real one."], "on_the_method": {"known_error": "None applies, since it gives no value."}}, "run_times": {"this_property": ["The learned potential PET-OMat, first guess at the structure, which DFT may not use (10 atoms): 14 s on 4 vCPUs (AMD EPYC).", "The learned potential PET-OMat, screening and relaxations of candidate slabs, 4 runs (at most 128 atoms): from 41 s (1 face) to 3.5 min (14 faces) on 16 vCPUs, summing to 7.5 min.", "r²SCAN+rVV10 relaxation in a fixed cell, 4 runs (cell with vacuum): from 35 s (50 atoms, 3 k-points, 4 steps) to 2.5 min (80 atoms, 4 k-points, 5 steps) on 16 vCPUs (AMD EPYC), summing to 5.4 min.", "r²SCAN+rVV10 single point, 6 runs: from 20 s (10 atoms, 72 k-points) to 5.5 min (50 atoms, 5 k-points, cell with vacuum) on 4 vCPUs, summing to 9.7 min.", "r²SCAN+rVV10 single point, 15 runs: from 14 s (50 atoms, 2 k-points, cell with vacuum) to 10 min (80 atoms, 32 k-points, cell with vacuum) on 16 vCPUs (AMD EPYC), summing to 45 min.", "r²SCAN+rVV10 single point with band energies, 2 runs (80 atoms, cell with vacuum): 5.2 min (5 k-points, bands at 15 k-points) and 6.5 min (6 k-points, bands at 17 k-points) on 16 vCPUs (AMD EPYC).", "r²SCAN+rVV10 single point with band energies, 2 runs (10 atoms, bands at 1 k-point): 6 s (25 k-points) and 9 s (64 k-points) on 4 vCPUs (AMD EPYC).", "HSE06 single point (10 atoms, 64 k-points): 36 s on 16 vCPUs (AMD EPYC).", "HSE06 single point, 2 runs (50 atoms, cell with vacuum): 39 min (2 k-points) and 66 min (3 k-points) on 16 vCPUs (AMD EPYC).", "Together these used 47 vCPU-hours.", "These runs were for 6 cuts of its faces together."]}}